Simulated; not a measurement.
{"formula": "Li9Mg3(PO4)4F3", "space_group": "P6_3", "property": "electric field gradients and quadrupole couplings", "method": {"name": "r²SCAN", "program": "dft", "known_error": "In our tests on 74 crystals, 83 quadrupole couplings of various elements lay typically 10% from the measured ones, and within 25% four times in five, though small ones can be far off."}, "notes": ["The gradients are for atoms at rest. Vzz is the tensor's principal value of largest size. A coupling is the size of eQVzz/h, for the isotope's tabulated quadrupole moment Q (Stone, IAEA, INDC(NDS)-0833, 2021). A site's number counts its element's sites in the structure's order.", "The remaining notes are on the crystal's structure and ground state.", "The gap in r²SCAN is typically 20 to 30% too narrow, by our tests."], "caution": "Some of these results are doubtful; see the notes after them.", "structure": {"cell": {"a": 12.597, "c": 5.005}, "sites": [["Li", "6c", 0.0819, 0.168, 0], ["Li", "6c", 0.0872, 0.419, 0.0858], ["Li", "6c", 0.1752, 0.5649, 0.5507], ["Mg", "6c", 0.0664, 0.6406, 0.0839], ["P", "2b", "1/3", "2/3", 0.0582], ["P", "6c", 0.1524, 0.8337, 0.5979], ["O", "2b", "1/3", "2/3", 0.7485], ["O", "6c", 0.0711, 0.7154, 0.4445], ["O", "6c", 0.0846, 0.1773, 0.5988], ["O", "6c", 0.0992, 0.3803, 0.4708], ["O", "6c", 0.1648, 0.8057, 0.895], ["O", "6c", 0.2019, 0.6039, 0.1682], ["F", "6c", 0.0409, 0.5241, 0.7749]], "relaxed_in": "r²SCAN", "starting_structure": "a calculated one from the Materials Project"}, "values": {"sites": {"Li1": {"Vzz_1e21_V_per_m2": -0.146, "asymmetry": 1.0, "isotope": "7Li", "quadrupole_coupling_size_MHz": 0.141, "highest_NQR_line_MHz": 0.081}, "Li2": {"Vzz_1e21_V_per_m2": -0.108, "asymmetry": 0.36, "isotope": "7Li", "quadrupole_coupling_size_MHz": 0.105, "highest_NQR_line_MHz": 0.053}, "Li3": {"Vzz_1e21_V_per_m2": 0.145, "asymmetry": 0.67, "isotope": "7Li", "quadrupole_coupling_size_MHz": 0.141, "highest_NQR_line_MHz": 0.075}, "Mg": {"Vzz_1e21_V_per_m2": -0.68, "asymmetry": 0.37, "Vzz_axis": "towards a neighbouring O", "isotope": "25Mg", "quadrupole_coupling_size_MHz": 3.28, "highest_NQR_line_MHz": 0.959}, "P1": {"Vzz_1e21_V_per_m2": -0.08, "asymmetry": 0.0}, "P2": {"Vzz_1e21_V_per_m2": -0.64, "asymmetry": 0.9}, "O1": {"Vzz_1e21_V_per_m2": 8.71, "asymmetry": 0.0, "isotope": "17O", "quadrupole_coupling_size_MHz": 5.39, "highest_NQR_line_MHz": 1.62}, "O2": {"Vzz_1e21_V_per_m2": 8.7, "asymmetry": 0.12, "isotope": "17O", "quadrupole_coupling_size_MHz": 5.38, "highest_NQR_line_MHz": 1.61}, "O3": {"Vzz_1e21_V_per_m2": 8.5, "asymmetry": 0.06, "isotope": "17O", "quadrupole_coupling_size_MHz": 5.26, "highest_NQR_line_MHz": 1.58}, "O4": {"Vzz_1e21_V_per_m2": 8.63, "asymmetry": 0.05, "isotope": "17O", "quadrupole_coupling_size_MHz": 5.34, "highest_NQR_line_MHz": 1.6}, "O5": {"Vzz_1e21_V_per_m2": 8.5, "asymmetry": 0.08, "isotope": "17O", "quadrupole_coupling_size_MHz": 5.26, "highest_NQR_line_MHz": 1.58}, "O6": {"Vzz_1e21_V_per_m2": 8.46, "asymmetry": 0.06, "isotope": "17O", "quadrupole_coupling_size_MHz": 5.24, "highest_NQR_line_MHz": 1.57}, "F": {"Vzz_1e21_V_per_m2": 3.26, "asymmetry": 0.53}}}, "ground_state": {"method": "r²SCAN", "program": "dft", "energy_above_hull_meV_per_atom": 8, "magnetic_order": "none"}, "notes_on_the_results": {"notes": ["Where the asymmetry is near 1, Vzz's sign and axis say little."]}, "run_times": {"this_property": ["r²SCAN single point with electric field gradients (70 atoms, 72 k-points): 33 s on 16 vCPUs (AMD EPYC)."]}}